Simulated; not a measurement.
{"title": "On fluorinated monoclinic ZrO₂(-111), with 18.0 F per nm², HI hands one I to one Zr atom, and leaves with one of the surface's halogen atoms", "sort": "barrier of a ligand exchange", "process": "A model of a step in thermal atomic layer etching. Materials and reagents are varied systematically, so this pair needn't be a known or workable etch.", "equation": "F* + HI → I* + HF", "notation": "A star marks what is bound to the surface. Each gas is the one written molecule, though some would condense or form dimers, as those of Al and Ga do strongly.", "surface": "fluorinated monoclinic ZrO₂(-111), with 18.0 F per nm². The reacting atom is one of the top Zr atoms, chosen for its bonds to F. It starts with 5 F and 3 O as neighbours, of which 1 F is terminal. Only paths that hand the ligand to that atom were searched.", "series": [{"series": "On fluorides and fluorinated surfaces, HI hands one I to a metal atom, and leaves with one of the surface's halogen atoms", "what_changes": "the surface", "here": "fluorinated monoclinic ZrO₂(-111), with 18.0 F per nm²"}, {"series": "On fluorinated monoclinic ZrO₂(-111), with 18.0 F per nm², a reagent hands one I to one Zr atom, and leaves with one of the surface's halogen atoms", "what_changes": "the reagent", "here": "HI"}, {"series": "On fluorinated monoclinic ZrO₂(-111), with 18.0 F per nm², HL hands one L to one Zr atom, and leaves with one of the surface's halogen atoms", "what_changes": "the ligand L", "here": "I"}], "method": {"slab": "The slab was cut from the bulk crystal, with 3 trilayers, of which the lowest is held. Some of the top layer's O were each exchanged for two F, at places that were sought with the learned potential PET-MAD and ranked in r²SCAN+rVV10. That layer is an oxyfluoride, with about a quarter of the F below the surface. Its back has the same ending, which is held too. For this record DFT relaxed all but the 48 held atoms of the slab's 132 (Zr₃₆O₄₈F₄₈), in a periodic cell of 11.97 by 12.18 Å at 114° (1.33 nm²) that is 25 Å high.", "dft": "Plane-wave PAW DFT, with a cutoff of 570 eV (around which the plane waves fade out), the Γ point alone, Gaussian smearing of 0.02 eV and a dipole correction. Each gas is one molecule in a box, at the same cutoff. Structures were converged on r²SCAN+rVV10's own forces, to 0.03 eV/Å unless a doubt says otherwise, by our optimiser, in which a learned potential only chooses the next point. Each energy is then a single point with a search for lower electronic states, magnetic ones included. The values in HSE06-D3(BJ), rev-vdW-DF2, RPBE and ωB97M-V are such single points on r²SCAN+rVV10's structures, and not those methods' own minima or saddles. RPBE has no dispersion term, so can put a state that dispersion binds, as it does a large adsorbed molecule, far too high.", "search": "Paths were searched with the potential PET-MAD (PET-MAD-S 1.6, learned from r²SCAN without spin), with D3(BJ) added. From 15 choices of reacting atoms it relaxed 197 poses with the bonds half made, tried to climb from 31 of them to saddles, and drove the bonds from 20 other starts, and found 36 paths, repeats included. The choices were of these sorts: H goes to a terminal F of the same Zr atom; H goes to a terminal F that isn't bonded to that Zr atom; H goes to a bridging F of the same Zr atom; H goes to a bridging F that isn't bonded to that Zr atom. 2 of the lowest paths were then tried in the DFT run that was kept. Each saddle has a negative curvature in DFT, and was followed down on both sides. A lower path, or another reaction altogether, may exist. Any barrier between the gas and the path's start wasn't searched for in DFT. Where a path's products lie above its saddle, it was ranked mostly by their energy in the potential. The potential also searched for deeper bound states, from about 30 starts in which the ligand had already passed. In r²SCAN+rVV10, none had a rise to the products over 0.1 eV above the path's largest.", "zero_point_terms": "They are harmonic, from the vibrations of 4 atoms at and around the reacting bonds, with all the others held.", "warnings": "The optimiser's points go through the program's interface for dynamics, which can warn of a trajectory's energy whenever the search jumps to an unrelated structure. A real change of electronic state at a given structure shows against its single point, and is then listed as a doubt."}, "known_errors": ["This sort missed our check against the temperatures at which chlorosilanes begin to exchange Cl for F on fluoride powders, which tests only an order. Over 14 cases, the path's highest point over the free reagent in r²SCAN+rVV10 put 16 of 22 like pairs (73%) in the measured order, where the mark was 75% and chance gives 50%. No other reagent or sort of surface was tested. Si(CH₃)₄, which doesn't react, lay above SiCl₄ on 5 of the 5 fluorides that have both values, where the mark was 5 of 6. No single step's measured barrier was found.", "A search with twice the effort and another seed led DFT to a highest saddle or a product over 0.1 eV lower in 8 of 28 repeated cases (by up to 1.19 eV), and to another sort of outcome in 3. On bare oxides alone, it found a lower one in 4 of 7. A finer k-mesh changed 14 cases' energies by 0.003 eV on average (0.4% of their mean size), and by at most 0.01.", "Molecules and crystals passed our check of the changes between like cases, against measured or tabulated enthalpies, which include the vibrations that these energies lack. r²SCAN+rVV10's mean errors, with their shares of the enthalpies' mean size, were 0.17 eV (5%) for 19 sublimations of halides, 0.10 eV (9%) for 13 gaseous dimers and adducts, 0.31 eV (33%) for 9 gas reactions that each exchange two to four F for Cl (half of it from InF₃ alone) and 0.33 eV (35%) for 4 reactions that form gaseous acetylacetonates. In the first two groups its values mostly lie above the enthalpies. On r²SCAN+rVV10's structures the four shares were 4, 8, 50 and 52% in HSE06-D3(BJ); 11, 10, 39 and 46% in rev-vdW-DF2; 43, 42, 41 and 53% in RPBE; 4, 5, 35 and 24% in ωB97M-V.", "Energies are electronic ones, extrapolated to no smearing, with no zero-point, thermal or entropy terms and no spin–orbit coupling. They hold for this slab and coverage, and the slab's size wasn't varied for this case."], "reacting_bonds": {"site_and_mechanism": "H goes to a terminal F of the same Zr atom", "bonds_to_form": ["I134–Zr112", "H133–F131"], "bonds_to_break": ["H133–I134"], "bonds_free_to_break_or_stay": ["F131–Zr112"]}, "outcome": "One saddle was found on the path. The step's largest rise is from the adsorbed complex to the products apart.", "values": [{"quantity": "barrier", "definition": "The energy of the saddle less that of the adsorbed complex. The path itself starts 0.09 eV above the latter, and no barrier between those two was calculated.", "eV": {"r²SCAN+rVV10": 0.89, "HSE06-D3(BJ)": 0.88, "rev-vdW-DF2": 0.99, "RPBE": 1.31, "ωB97M-V": 0.92}, "agreement": "The slab's 4 methods with dispersion span 0.11 eV, or 12% of r²SCAN+rVV10's value.", "zero_point_term_to_add_eV": {"r²SCAN+rVV10": 0.08}}, {"quantity": "saddle's energy from the gas", "definition": "The energy of the saddle less that of the reactants apart. It's negative where the saddle lies below the gas's level.", "eV": {"r²SCAN+rVV10": 0.5, "HSE06-D3(BJ)": 0.41, "rev-vdW-DF2": 0.71, "RPBE": 1.58, "ωB97M-V": 0.52}, "agreement": "The slab's 4 methods with dispersion agree on the sign, and span 0.30 eV, or 60% of r²SCAN+rVV10's value. RPBE, without dispersion, has the same sign as r²SCAN+rVV10.", "zero_point_term_to_add_eV": {"r²SCAN+rVV10": 0.12}}, {"quantity": "reverse barrier", "definition": "The energy of the saddle less that of the path's end.", "eV": {"r²SCAN+rVV10": 0.34, "HSE06-D3(BJ)": 0.38, "rev-vdW-DF2": 0.36, "RPBE": 0.28, "ωB97M-V": 0.3}, "agreement": "The slab's 4 methods with dispersion span 0.08 eV, or 24% of r²SCAN+rVV10's value.", "zero_point_term_to_add_eV": {"r²SCAN+rVV10": -0.02}}, {"quantity": "largest rise", "definition": "Each method's own largest rise from one state to a later one, between the reactants and the products, among the states that it calculated. In r²SCAN+rVV10 it's from the adsorbed complex to the products apart.", "eV": {"r²SCAN+rVV10": 0.96, "HSE06-D3(BJ)": 0.88, "rev-vdW-DF2": 0.99, "RPBE": 1.58, "ωB97M-V": 1.0}, "agreement": "The slab's 4 methods with dispersion span 0.12 eV, or 12% of r²SCAN+rVV10's value.", "zero_point_term_to_add_eV": {"r²SCAN+rVV10": 0.02}}, {"quantity": "adsorption energy", "definition": "The energy of the adsorbed complex less that of the reactants apart. It's negative where the gas binds, before it reacts. Only places near the reacting sites were searched.", "eV": {"r²SCAN+rVV10": -0.39, "HSE06-D3(BJ)": -0.48, "rev-vdW-DF2": -0.29, "RPBE": 0.28, "ωB97M-V": -0.41}, "agreement": "The slab's 4 methods with dispersion agree on the sign, and span 0.19 eV, or 49% of r²SCAN+rVV10's value. RPBE, without dispersion, has the opposite sign to r²SCAN+rVV10.", "zero_point_term_to_add_eV": {"r²SCAN+rVV10": 0.04}}, {"quantity": "reaction energy", "definition": "The energy of the products apart less that of the reactants apart. It's negative where the step releases energy. The surface after was relaxed from this path's end, and may not be in its lowest form.", "eV": {"r²SCAN+rVV10": 0.57, "HSE06-D3(BJ)": 0.33, "rev-vdW-DF2": 0.57, "RPBE": 0.79, "ωB97M-V": 0.59}, "agreement": "The slab's 4 methods with dispersion agree on the sign, and span 0.26 eV, or 46% of r²SCAN+rVV10's value. RPBE, without dispersion, has the same sign as r²SCAN+rVV10.", "zero_point_term_to_add_eV": {"r²SCAN+rVV10": 0.06}}, {"quantity": "reaction energy before anything leaves", "definition": "The energy of the path's end less that of the reactants apart.", "eV": {"r²SCAN+rVV10": 0.16, "HSE06-D3(BJ)": 0.03, "rev-vdW-DF2": 0.35, "RPBE": 1.31, "ωB97M-V": 0.21}, "agreement": "The slab's 4 methods with dispersion agree on the sign, and span 0.32 eV, at least twice the size of r²SCAN+rVV10's value. RPBE, without dispersion, has the same sign as r²SCAN+rVV10.", "zero_point_term_to_add_eV": {"r²SCAN+rVV10": 0.14}}, {"quantity": "desorption energy of what leaves", "definition": "The energy of the products apart less that of the path's end. It includes the surface's relaxation afterwards, and no barrier to it was searched for.", "eV": {"r²SCAN+rVV10": 0.41, "HSE06-D3(BJ)": 0.3, "rev-vdW-DF2": 0.23, "RPBE": -0.52, "ωB97M-V": 0.38}, "agreement": "The slab's 4 methods with dispersion agree on the sign, and span 0.18 eV, or 44% of r²SCAN+rVV10's value. RPBE, without dispersion, has the opposite sign to r²SCAN+rVV10.", "zero_point_term_to_add_eV": {"r²SCAN+rVV10": -0.08}}], "rate_constants": {"about": "log₁₀ of rates in s⁻¹ over one saddle at one site, by harmonic transition-state theory. Each takes its method's energies, and r²SCAN+rVV10's quantum vibrations of the atoms that the zero-point terms cover, with those under 50 cm⁻¹ raised to that. The spread is that of the methods with dispersion. It isn't the whole error, since tunnelling, other paths, anharmonic motion and the other atoms' entropy are left out. None is given where a barrier is too low for the theory, or from a molecule that the method binds by under 3kT. They haven't been checked against measurements, and aren't rates of growth or etching.", "tables": [{"of": "From the gas over the saddle. It's for a free site and an ideal gas at 1 Torr, and holds while adsorbed molecules mostly desorb again. None is given where they would mostly fill the site.", "rates": [{"celsius": 150, "log10_per_second": {"r²SCAN+rVV10": -5.3, "HSE06-D3(BJ)": -4.1, "rev-vdW-DF2": -7.7, "RPBE": -18.1, "ωB97M-V": -5.4}, "spread_in_decades": 3.6}, {"celsius": 250, "log10_per_second": {"r²SCAN+rVV10": -3.8, "HSE06-D3(BJ)": -2.8, "rev-vdW-DF2": -5.7, "RPBE": -14.2, "ωB97M-V": -3.9}, "spread_in_decades": 2.9}, {"celsius": 350, "log10_per_second": {"r²SCAN+rVV10": -2.7, "HSE06-D3(BJ)": -1.9, "rev-vdW-DF2": -4.4, "RPBE": -11.5, "ωB97M-V": -2.8}, "spread_in_decades": 2.5}]}, {"of": "From the adsorbed complex over the saddle. The molecule can desorb instead, so this doesn't rank gases by how readily they react.", "rates": [{"celsius": 150, "log10_per_second": {"r²SCAN+rVV10": 0.5, "HSE06-D3(BJ)": 0.6, "rev-vdW-DF2": -0.7, "RPBE": null, "ωB97M-V": 0.1}, "spread_in_decades": 1.3}, {"celsius": 250, "log10_per_second": {"r²SCAN+rVV10": 2.7, "HSE06-D3(BJ)": 2.8, "rev-vdW-DF2": 1.7, "RPBE": null, "ωB97M-V": 2.4}, "spread_in_decades": 1.1}, {"celsius": 350, "log10_per_second": {"r²SCAN+rVV10": 4.3, "HSE06-D3(BJ)": 4.3, "rev-vdW-DF2": 3.4, "RPBE": null, "ωB97M-V": 4.0}, "spread_in_decades": 0.9}]}, {"of": "Backwards from the path's end over the saddle. The molecule can desorb instead, so this doesn't rank gases by how readily they react.", "rates": [{"celsius": 150, "log10_per_second": {"r²SCAN+rVV10": 9.4, "HSE06-D3(BJ)": 9.0, "rev-vdW-DF2": 9.2, "RPBE": null, "ωB97M-V": 9.9}, "spread_in_decades": 0.9}, {"celsius": 250, "log10_per_second": {"r²SCAN+rVV10": 10.2, "HSE06-D3(BJ)": 9.9, "rev-vdW-DF2": 10.1, "RPBE": null, "ωB97M-V": 10.6}, "spread_in_decades": 0.7}, {"celsius": 350, "log10_per_second": {"r²SCAN+rVV10": 10.8, "HSE06-D3(BJ)": 10.5, "rev-vdW-DF2": null, "RPBE": null, "ωB97M-V": 11.1}}]}]}, "notes": ["The potential also found a route to the products apart with no saddle, whose top it puts at +0.3 eV, so the gas may be able to leave without crossing this one.", "DFT's first path had to be dragged to its end, at +0.46 eV from the reactants apart in r²SCAN+rVV10, and left the barrier unknown. It then tried the proposed paths that have saddles. This record gives the second path. The first's reaction energy is +0.47 eV."], "states": {"about": "All of these are r²SCAN+rVV10's, unless a key names another method. An atom's number is its place in the cell, and a bonded neighbour is any atom within about 1.3 times the sum of the covalent radii, which at a saddle can be a mere contact. Energies count from the surface before the step, with any arriving gas far away. An imaginary wavenumber is from DFT's curvature along a direction that the optimiser's model gave, so its size is a lower limit. Stiff vibrations are the harmonic ones above 1300 cm⁻¹, of the atoms around the reacting bonds alone. A slab's gap and edges are those of the whole thin slab at its k-points, surface states and underside included, so they aren't the material's own. Where a molecule has no bound empty level, its LUMO is a state of its box. The dipole is the whole cell's, and is positive where its positive end is on top.", "in_order": [{"state": "the surface before the step", "is": "a minimum", "lengths_Å": {"F131–Zr112": 1.89}, "bonded_neighbours_Å": {"Zr112": "F131 1.89, F102 2.20, F118 2.23, F121 2.33, F117 2.41, O109 2.03, O88 2.17, O86 2.19", "F131": "Zr112 1.89"}, "bader_charges_e": {"Zr112": 2.78, "F131": -0.65}, "gap_eV": {"r²SCAN+rVV10": 4.72, "HSE06-D3(BJ)": 5.87}, "band_edges_from_the_vacuum_eV": {"r²SCAN+rVV10": {"highest_filled": -9.63, "lowest_empty": -4.91}, "HSE06-D3(BJ)": {"highest_filled": -10.51, "lowest_empty": -4.64}}, "dipole_e_Å": 0.02}, {"state": "the arriving gas", "is": "a molecule of HI", "lengths_Å": {"H133–I134": 1.61}, "stiff_vibrations_per_cm": [2320], "bonded_neighbours_Å": {"H133": "I134 1.61", "I134": "H133 1.61"}, "bader_charges_e": {"H133": -0.06, "I134": 0.06}, "homo_lumo_gap_eV": {"r²SCAN+rVV10": 5.61, "HSE06-D3(BJ)": 6.19}}, {"state": "the adsorbed complex", "is": "a minimum off the path, the lowest that was found with the gas whole, which may lie at another site", "energy_eV": -0.39, "lengths_Å": {"H133–I134": 1.62, "I134–Zr103": 3.6, "I134–F128": 2.95}, "stiff_vibrations_per_cm": [2297], "bonded_neighbours_Å": {"Zr103": "O109 1.97, O82 2.01, O91 2.27, F124 2.05, F115 2.07, F94 2.16, F100 2.39, I134 3.60", "F128": "Zr107 1.90", "H133": "I134 1.62", "I134": "H133 1.62, Zr103 3.60"}, "bader_charges_e": {"Zr103": 2.73, "F128": -0.68, "H133": -0.04, "I134": 0.13, "sum over the atoms from the gas": 0.09}, "gap_eV": {"r²SCAN+rVV10": 3.06, "HSE06-D3(BJ)": 3.8}, "dipole_e_Å": 0.25, "other_bonds_since_the_reactants": "Zr103–I134 formed"}, {"state": "the path's start", "is": "a minimum", "energy_eV": -0.3, "lengths_Å": {"I134–Zr112": 4.53, "H133–F131": 2.3, "H133–I134": 1.62, "F131–Zr112": 1.9}}, {"state": "the saddle", "is": "a saddle", "energy_eV": 0.5, "lengths_Å": {"I134–Zr112": 3.17, "H133–F131": 0.94, "H133–I134": 2.83, "F131–Zr112": 2.32}, "angles_deg": {"H133–I134–Zr112": 55, "F131–Zr112–I134": 69, "I134–H133–F131": 104, "Zr112–F131–H133": 110}, "imaginary_wavenumber_per_cm": 300, "stiff_vibrations_per_cm": [3763], "bonded_neighbours_Å": {"Zr112": "O109 2.03, O88 2.11, O86 2.13, F118 2.21, F102 2.23, F121 2.24, F131 2.32, F117 2.46, I134 3.17", "F131": "H133 0.94, Zr112 2.32", "H133": "F131 0.94", "I134": "Zr103 3.17, Zr112 3.17"}, "bader_charges_e": {"Zr112": 2.72, "F131": -0.74, "H133": 0.76, "I134": -0.51}, "gap_eV": {"r²SCAN+rVV10": 2.58, "HSE06-D3(BJ)": 3.35}, "dipole_e_Å": 0.32, "other_bonds_since_the_reactants": "Zr103–I134 formed"}, {"state": "the path's end", "is": "a minimum", "energy_eV": 0.16, "lengths_Å": {"I134–Zr112": 3.11, "H133–F131": 1.01, "H133–I134": 3.92, "F131–Zr112": 2.23}, "stiff_vibrations_per_cm": [2498], "bonded_neighbours_Å": {"Zr112": "O109 2.05, O86 2.14, O88 2.15, F118 2.23, F131 2.23, F121 2.25, F102 2.28, F117 2.45, I134 3.11", "F131": "H133 1.01, Zr112 2.23", "H133": "F131 1.01", "I134": "Zr103 3.06, Zr112 3.11"}, "bader_charges_e": {"Zr112": 2.71, "F131": -0.76, "H133": 0.76, "I134": -0.46}, "gap_eV": {"r²SCAN+rVV10": 2.53, "HSE06-D3(BJ)": 3.29}, "dipole_e_Å": 0.12, "other_bonds_since_the_reactants": "Zr103–I134 formed, and Zr108–F126 parted"}, {"state": "the surface after the step", "is": "a minimum", "lengths_Å": {"I134–Zr112": 2.78}, "bonded_neighbours_Å": {"Zr112": "O109 2.02, O88 2.17, O86 2.21, F102 2.20, F118 2.22, F117 2.37, F121 2.40, I134 2.78", "I134": "Zr112 2.78"}, "bader_charges_e": {"Zr112": 2.6, "I134": -0.44}, "gap_eV": {"r²SCAN+rVV10": 2.22, "HSE06-D3(BJ)": 2.94}, "band_edges_from_the_vacuum_eV": {"r²SCAN+rVV10": {"highest_filled": -7.17, "lowest_empty": -4.95}, "HSE06-D3(BJ)": {"highest_filled": -7.62, "lowest_empty": -4.68}}, "dipole_e_Å": -0.01}, {"state": "the leaving gas", "is": "a molecule of HF", "lengths_Å": {"H133–F131": 0.92}, "stiff_vibrations_per_cm": [4093], "bonded_neighbours_Å": {"F131": "H133 0.92", "H133": "F131 0.92"}, "bader_charges_e": {"F131": -0.72, "H133": 0.72}, "homo_lumo_gap_eV": {"r²SCAN+rVV10": 9.74, "HSE06-D3(BJ)": 10.74}}]}, "structures": {"about": "Positions in Å of the reacting groups and the atoms that hold them, with the vacuum along +z. The minima and saddles are r²SCAN+rVV10's. The slab is periodic in its plane, so two bonded atoms may be printed a cell apart.", "the path's start": "Zr103 -1.82 -0.34 14.64; Zr112 -1.42 3.39 15.08; F131 -1.11 3.86 16.89; H133 -1.52 2.13 18.35; I134 -1.99 0.61 18.61", "the saddle": "Zr103 -1.84 -0.30 14.75; Zr112 -1.47 3.30 15.05; F131 -0.86 4.34 17.03; H133 -0.32 3.76 17.54; I134 -1.68 1.28 17.49", "the path's end": "Zr103 -1.85 -0.29 14.78; Zr112 -1.44 3.31 15.09; F131 -0.67 4.34 16.91; H133 0.29 4.60 16.80; I134 -1.65 1.25 17.41"}, "run_times": ["search for a molecule's low forms with the learned potential OrbMol-v2, 2 runs (2 atoms): 9 to 16 s each on 8 vCPUs (AMD EPYC).", "search for the step's paths with the learned potential PET-MAD and D3(BJ) (134 atoms): 3,432 s on 16 vCPUs (Intel Xeon).", "r²SCAN+rVV10 relaxation, with the learned potential PET-MAD choosing the steps, 11 runs (132 to 134 atoms): 43 to 239 s each on 16 vCPUs (AMD EPYC, Intel Xeon).", "r²SCAN+rVV10 single point, with a search for lower electronic states, 16 runs (132 to 134 atoms): 82 to 385 s each on 16 vCPUs (AMD EPYC, AMD EPYC 9R45, Intel Xeon, Intel Xeon 6975P-C).", "r²SCAN+rVV10 relaxation of a molecule in the DFT code, with the learned potential PET-MAD choosing the steps, 4 runs (2 atoms): 15 to 43 s each on 8 vCPUs (AMD EPYC, Intel Xeon).", "r²SCAN+rVV10 single point of a molecule in the DFT code, with a search for lower electronic states, 6 runs (2 atoms): 14 to 56 s each on 8 vCPUs (AMD EPYC, AMD EPYC 9755, Intel Xeon).", "r²SCAN+rVV10 search for saddles and their ends in the DFT code, with the learned potential PET-MAD choosing the steps, 2 runs (134 atoms): 666 to 2,130 s each on 16 vCPUs (Intel Xeon).", "rev-vdW-DF2 single point of a molecule in the DFT code, with a search for lower electronic states, 4 runs (2 atoms): 14 to 21 s each on 8 vCPUs (AMD EPYC).", "RPBE single point of a molecule in the DFT code, with a search for lower electronic states, 4 runs (2 atoms): 8 to 11 s each on 8 vCPUs (AMD EPYC).", "HSE06-D3(BJ) single point of a molecule in the DFT code, with a search for lower electronic states, 4 runs (2 atoms): 13 to 23 s each on 8 vCPUs (AMD EPYC, Intel Xeon).", "ωB97M-V single point of a molecule in the DFT code, with a search for lower electronic states, 4 runs (2 atoms): 36 to 90 s each on 8 vCPUs (AMD EPYC).", "rev-vdW-DF2 single point, with a search for lower electronic states, 3 runs (132 atoms): 43 to 72 s each on 16 vCPUs (AMD EPYC).", "RPBE single point, with a search for lower electronic states, 3 runs (132 atoms): 29 to 173 s each on 16 vCPUs (AMD EPYC, Intel Xeon).", "HSE06-D3(BJ) single point, with a search for lower electronic states, 2 runs (132 atoms): 21 s each on one H100.", "ωB97M-V single point, with a search for lower electronic states, 2 runs (132 atoms): 44 to 46 s each on one H200.", "rev-vdW-DF2 single points on 2 structures in the DFT code, with a search for lower electronic states (134 atoms): 125 s on 16 vCPUs (Intel Xeon).", "RPBE single points on 2 structures in the DFT code, with a search for lower electronic states (134 atoms): 109 s on 16 vCPUs (AMD EPYC).", "HSE06-D3(BJ) single points on 2 structures in the DFT code, with a search for lower electronic states (134 atoms): 36 s on one H100.", "ωB97M-V single points on 2 structures in the DFT code, with a search for lower electronic states (134 atoms): 90 s on one H100.", "r²SCAN+rVV10 force constants by finite differences in the DFT code, 8 runs (132 to 134 atoms): 180 to 845 s each on 16 vCPUs (AMD EPYC, Intel Xeon, Intel Xeon 6975P-C).", "r²SCAN+rVV10 force constants by finite differences in the DFT code, 2 runs (2 atoms): 35 to 41 s each on 8 vCPUs (AMD EPYC).", "rev-vdW-DF2 single points on 4 structures in the DFT code, with a search for lower electronic states (134 atoms): 735 s on 16 vCPUs (Intel Xeon).", "RPBE single points on 4 structures in the DFT code, with a search for lower electronic states (134 atoms): 184 s on 16 vCPUs (AMD EPYC).", "HSE06-D3(BJ) single points on 4 structures in the DFT code, with a search for lower electronic states (134 atoms): 94 s on one H100.", "ωB97M-V single points on 4 structures in the DFT code, with a search for lower electronic states (134 atoms): 158 s on one H100.", "search for bound states with the learned potential PET-MAD and D3(BJ) (134 atoms): 433 s on 16 vCPUs (AMD EPYC).", "HSE06-D3(BJ) single point, with a search for lower electronic states (132 atoms): 19 s on one H200.", "search for low forms with the learned potential PET-MAD and D3(BJ) (132 atoms): 1,659 s on 16 vCPUs (AMD EPYC).", "ωB97M-V single point, with a search for lower electronic states (132 atoms): 1,722 s on 16 vCPUs (AMD EPYC).", "r²SCAN+rVV10 relaxation of a molecule in the DFT code, with the learned potential OrbMol-v2 choosing the steps, 2 runs (2 atoms): 12 s each on 16 vCPUs (AMD EPYC)."]}